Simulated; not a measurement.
{"subject": "A step of wet etching: the Si–Si bond of Si(OH)₃–SiH₃, attacked in water by F⁻ with NH₄⁺, with 3 further water molecules", "context": "The cluster is a free molecule that stands for one site of silicon, with no lattice to hold it. The etchant is met in ammonium fluoride. Clusters and etchants are crossed systematically, so this needn't be a workable etch, and one step's rate isn't a film's etch rate.", "cluster_smiles": "O[Si:1](O)(O)[SiH3:2]", "etchant_smiles": "[F-:3].[NH4+]", "numbered_atoms": "1 is the centre, 2 leaves it, and 3 or an atom like it attacks. Protons on N, O, S and halogens are free to move, so the names are of the starting forms.", "total_charge": 0, "method": {"search": "A learned potential (OrbMol-v2), with a correction for the solvent that we fitted to DFT, searched at random for the complexes, intermediates and saddles, with protons passing directly or by way of the other molecules. It kept only paths on which the named etchant breaks the named bond, though a water may bind the centre too, and which leave the cluster's other bonds whole. So an attack by another of the molecules, on another bond or on a capping group may be faster. Most of that search ran on a quicker network that we taught to copy the potential, which then refined the lowest. All structures are closed shells, so no path by way of radicals, or of the solid's own electrons and holes, was searched.", "structures_and_vibrations": "B3LYP-D4 in PySCF, in a C-PCM continuum of water with SMD's radii (but at least 2 Å for metals), then converged the lowest candidates, followed each saddle downhill to both its ends by relaxations in short steps, and gave the vibrations, by differences of its forces. Its basis is def2-SVP on H to F, and def2-TZVP on heavier atoms without the main groups' f functions, with diffuse functions on N, chalcogens and halogens. Every structure, vibration and energy here is from DFT or beyond. ", "energies": "Final energies are single points by PySCF, in the def2-TZVPD basis with density fitting, in SMD's continuum of water at 25 °C, with SMD18's radii for Br and I and at least 2 Å for each metal. Elements past Kr have def2's scalar-relativistic core potentials, and there is no other relativity, no spin–orbit coupling and no counterpoise correction. The second continuum is C-PCM, with 1.2 times the van der Waals radii (1.32 Å for H, and at least 2.4 Å for metals) and no surface tensions. The values in a vacuum are on the same structures. There most ions with two or more negative charges don't bind their last electrons, which only the basis holds in. CCSD(T) is a composite estimate of its basis limit in a vacuum, with ωB97M-V's solvation energy added: Hartree–Fock in quadruple zeta, MP2's correlation extrapolated from triple and quadruple zeta (both by PySCF), and Psi4's DLPNO-CCSD(T) less its local MP2 in triple zeta, with its normal cut-offs, but for a tight one on pairs and looser ones on triples. The bases are jun-cc-pV(n+d)Z for H, B to F and Al to Cl, cc-pwCVnZ for the d block, and aug-cc-pwCVnZ less its highest diffuse shell for the heavier p block, with core potentials from Cu on. The d block's outer cores and the heavier p block's d shells are correlated, and other cores are frozen. On 14 small reactions of ours, the local approximation was 0.014 eV (0.6% of their mean size) from canonical CCSD(T) on average, and at most 0.04 eV (3%), and bound every complex a little too weakly.", "charges_and_bond_orders": "Charges, Wiberg's bond orders (both in intrinsic atomic orbitals) and frontier levels are ωB97M-V's in SMD. Atoms are numbered by their lines in that point's own structure, and angles are in degrees.", "free_energies": "A free energy adds to each method's energy the zero-point and thermal terms of a rigid rotor and harmonic oscillator, with Grimme's free-rotor entropy for soft modes, at 1 mol/L. Each state is the lowest arrangement that was found for it, with no symmetry number or entropy of conformers, so values are for one bond. Changes of conformer and of hydrogen bonds, the moves of protons away from an intermediate's centre or within the reactants' and products' complexes, and a metal's uptake of water are all taken to be fast.", "barriers_and_rates": "The barrier is the largest rise in free energy along the path, from the separate reactants, their complex, or any intermediate that is reached before that rise's top. B3LYP-D4, with estimated thermal terms, judges which minima off the path are so reached. But where such a minimum seemed deep enough to raise the barrier, and its way in lay within about 30 kJ/mol of that top, ωB97M-V at 25 °C settles it for all methods. Every method's barrier is along the path that is lowest by ωB97M-V, which needn't be its own lowest. Rates are Eyring's, with no tunnelling or recrossing. The continuum is that of pure water at 25 °C at every temperature, which is a rough stand-in for a hot or concentrated bath, and its own entropy is counted in the energy. Bringing molecules together costs a gas's entropy here, so a barrier from the separate reactants probably grows too fast with temperature, by roughly 15 kJ/mol in 100 K, and these rates give no reliable activation energy."}, "known_errors": "These calculations missed their check against measurements, in every method. On 31 measured rates of molecules in water, ωB97M-V's barriers are 13 kJ/mol (17%) off on average, which is over a hundredfold in rate. It orders 49 of 53 clearly different pairs of molecules' rates rightly, but its differences are about as far off as the measured ones are large. Against 19 etch rates of Si, Ge and their compounds, each taken as one site's barrier, it's 27 kJ/mol (30%) off, and orders only 16 of 21 clear pairs rightly, so it doesn't predict selectivities. Its 22 activation energies are 30 kJ/mol (51%) too low on average. No molecule tested an oxidation, fluoride's attack on Si, or any bond of Si or Ge but Si–O, and nothing tested HfO₂, ZrO₂, a low-k film or any III–V compound but AlN. For Si–Si and Si–H bonds, ωB97M-V's barriers are 4 kJ/mol (5%) off on average against five etch rates of silicon, in baths with no oxidant. In our own tests, three new searches in place of the one, with an earlier and less thorough way of following them up, moved 102 barriers by 4 kJ/mol (6%) on average, 13 of them by over 10, and by at most 26. Converging and vibrating the structures again in a triple-zeta basis on every atom moved 21 smaller cases' barriers by 1.2 kJ/mol (1.4%) on average, and by at most 4. The forces leave out the grid's response. Adding it, on a finer grid, moved 34 structures' free energies by 0.3 kJ/mol on average (0.4% of a typical barrier), and by at most 3.", "separate_reactants": {"about": "The zero of every level is the cluster alone at 1 mol/L, and the etchant together with its waters at 1 mol/L, each in the continuum. That leaves out the coming together of F⁻ and NH₄⁺ from a dilute bath, whose free energy is −6 kJ/mol by ωB97M-V at 1 mol/L, from three waters round each. The etchant's waters are arranged as in a further search, for forms with fewer hydrogen bonds, whose softer vibrations lower the free energy. ", "cluster": {"centre": "Si2", "centre's_charge": 1.56, "centre's_neighbours": [{"atoms": "Si2–Si5", "group": "SiH₃, which leaves", "length_ang": 2.341, "bond_order": 0.9, "charge": 0.3}, {"atoms": "Si2–O1", "group": "OH", "length_ang": 1.649, "bond_order": 0.74, "charge": -0.91, "hydrogen_bonds_accepted": 0, "angle_from_the_leaving_atom": 114}, {"atoms": "Si2–O3", "group": "OH", "length_ang": 1.648, "bond_order": 0.76, "charge": -0.91, "hydrogen_bonds_accepted": 0, "angle_from_the_leaving_atom": 105}, {"atoms": "Si2–O4", "group": "OH", "length_ang": 1.649, "bond_order": 0.74, "charge": -0.91, "hydrogen_bonds_accepted": 0, "angle_from_the_leaving_atom": 114}], "highest_filled_eV": -10.131, "lowest_empty_eV": 0.69}, "etchant_with_its_waters": {"molecules": "F⁻ + NH₄⁺ + 3 H₂O", "highest_filled_eV": -11.274, "imaginary_modes_counted_as_real_per_cm": ["50i", "33i", "23i", "15i"]}}, "mechanism": "associative: the centre takes a new group, and the bond breaks afterwards", "lowest_path_found": [{"point": "the reactants' complex", "molecules": "Si₂H₆O₃ + F⁻ + NH₄⁺ + 3 H₂O", "free_energy_at_25_C_kJ_per_mol": {"ωB97M-V": 26.2, "PBE0-D3(BJ)": 19.9, "r²SCAN-D4": 19.6, "LC-ωPBE-D3(BJ)": 30.8, "CCSD(T)": 30.9, "ωB97M-V in C-PCM": 15.0}, "energy_without_thermal_terms_by_ωB97M-V_kJ_per_mol": -58.2, "centre": "Si2", "centre's_charge": 1.5, "centre's_neighbours": [{"atoms": "Si2–Si5", "group": "SiH₃, which leaves", "length_ang": 2.337, "bond_order": 0.93, "charge": 0.33}, {"atoms": "Si2–O1", "group": "OH", "length_ang": 1.64, "bond_order": 0.79, "charge": -0.95, "hydrogen_bonds_accepted": 0, "angle_from_the_leaving_atom": 108}, {"atoms": "Si2–O3", "group": "OH", "length_ang": 1.649, "bond_order": 0.77, "charge": -0.93, "hydrogen_bonds_accepted": 0, "angle_from_the_leaving_atom": 109}, {"atoms": "Si2–O4", "group": "OH", "length_ang": 1.661, "bond_order": 0.72, "charge": -0.91, "hydrogen_bonds_accepted": 1, "angle_from_the_leaving_atom": 108}]}, {"point": "saddle 1", "what": "Between the two ends of its descents, Si2–F6 forms.", "unstable_mode_per_cm": "46i", "that_mode_mostly_changes": ["Si2–F6"], "free_energy_at_25_C_kJ_per_mol": {"ωB97M-V": 54.0, "PBE0-D3(BJ)": 53.1, "r²SCAN-D4": 51.0, "LC-ωPBE-D3(BJ)": 58.7, "CCSD(T)": 63.2, "ωB97M-V in C-PCM": 45.7}, "energy_without_thermal_terms_by_ωB97M-V_kJ_per_mol": -27.4, "centre": "Si2", "centre's_charge": 1.55, "centre's_neighbours": [{"atoms": "Si2–Si5", "group": "SiH₃, which leaves", "length_ang": 2.338, "bond_order": 0.9, "charge": 0.3}, {"atoms": "Si2–O1", "group": "OH", "length_ang": 1.664, "bond_order": 0.7, "charge": -0.9, "hydrogen_bonds_accepted": 1, "angle_from_the_leaving_atom": 115}, {"atoms": "Si2–O3", "group": "OH", "length_ang": 1.653, "bond_order": 0.74, "charge": -0.92, "hydrogen_bonds_accepted": 0, "angle_from_the_leaving_atom": 113}, {"atoms": "Si2–O4", "group": "OH", "length_ang": 1.661, "bond_order": 0.73, "charge": -0.89, "hydrogen_bonds_accepted": 1, "angle_from_the_leaving_atom": 106}, {"atoms": "Si2–F6", "group": "F", "length_ang": 2.64, "bond_order": 0.08, "charge": -0.74, "hydrogen_bonds_accepted": 1, "angle_from_the_leaving_atom": 79}]}, {"point": "intermediate 1", "what": "an adduct", "molecules": "Si₂H₆O₃F⁻ + NH₄⁺ + 3 H₂O", "free_energy_at_25_C_kJ_per_mol": {"ωB97M-V": 38.2, "PBE0-D3(BJ)": 38.6, "r²SCAN-D4": 35.6, "LC-ωPBE-D3(BJ)": 47.7, "CCSD(T)": 43.6, "ωB97M-V in C-PCM": 24.8}, "energy_without_thermal_terms_by_ωB97M-V_kJ_per_mol": -50.0, "centre": "Si2", "centre's_charge": 1.56, "centre's_neighbours": [{"atoms": "Si2–Si5", "group": "SiH₃, which leaves", "length_ang": 2.358, "bond_order": 0.86, "charge": 0.25}, {"atoms": "Si2–O1", "group": "OH", "length_ang": 1.762, "bond_order": 0.56, "charge": -0.9, "hydrogen_bonds_accepted": 1, "angle_from_the_leaving_atom": 96}, {"atoms": "Si2–O3", "group": "OH", "length_ang": 1.696, "bond_order": 0.67, "charge": -0.88, "hydrogen_bonds_accepted": 1, "angle_from_the_leaving_atom": 121}, {"atoms": "Si2–O4", "group": "OH", "length_ang": 1.697, "bond_order": 0.67, "charge": -0.88, "hydrogen_bonds_accepted": 1, "angle_from_the_leaving_atom": 120}, {"atoms": "Si2–F6", "group": "F", "length_ang": 1.791, "bond_order": 0.43, "charge": -0.67, "hydrogen_bonds_accepted": 0, "angle_from_the_leaving_atom": 86}]}, {"point": "saddle 2", "what": "Between the two ends of its descents, Si2–Si5 breaks.", "unstable_mode_per_cm": "131i", "that_mode_mostly_changes": ["Si2–Si5"], "free_energy_at_25_C_kJ_per_mol": {"ωB97M-V": 63.6, "PBE0-D3(BJ)": 66.2, "r²SCAN-D4": 65.4, "LC-ωPBE-D3(BJ)": 88.1, "CCSD(T)": 73.1, "ωB97M-V in C-PCM": 54.0}, "energy_without_thermal_terms_by_ωB97M-V_kJ_per_mol": -12.5, "centre": "Si2", "centre's_charge": 1.89, "centre's_neighbours": [{"atoms": "Si2–Si5", "group": "SiH₃, which leaves", "length_ang": 3.138, "bond_order": 0.27, "charge": -0.24}, {"atoms": "Si2–O1", "group": "OH", "length_ang": 1.657, "bond_order": 0.71, "charge": -0.88, "hydrogen_bonds_accepted": 1, "angle_from_the_leaving_atom": 82}, {"atoms": "Si2–O3", "group": "OH", "length_ang": 1.639, "bond_order": 0.74, "charge": -0.89, "hydrogen_bonds_accepted": 1, "angle_from_the_leaving_atom": 84}, {"atoms": "Si2–O4", "group": "OH", "length_ang": 1.645, "bond_order": 0.75, "charge": -0.9, "hydrogen_bonds_accepted": 0, "angle_from_the_leaving_atom": 83}, {"atoms": "Si2–F6", "group": "F", "length_ang": 1.64, "bond_order": 0.56, "charge": -0.62, "hydrogen_bonds_accepted": 0, "angle_from_the_leaving_atom": 178}]}, {"point": "intermediate 2", "what": "an intermediate with the bond broken and a new group on the centre", "molecules": "SiH₃O₃F + SiH₃⁻ + NH₄⁺ + 3 H₂O", "free_energy_at_25_C_kJ_per_mol": {"ωB97M-V": 38.1, "PBE0-D3(BJ)": 38.2, "r²SCAN-D4": 33.7, "LC-ωPBE-D3(BJ)": 62.9, "CCSD(T)": 45.9, "ωB97M-V in C-PCM": 29.5}, "energy_without_thermal_terms_by_ωB97M-V_kJ_per_mol": -34.5, "centre": "Si2", "centre's_charge": 1.98, "centre's_neighbours": [{"atoms": "Si2–Si5", "group": "SiH₃, which leaves", "length_ang": 4.038, "bond_order": 0, "charge": -0.24}, {"atoms": "Si2–O1", "group": "OH", "length_ang": 1.63, "bond_order": 0.75, "charge": -0.92, "hydrogen_bonds_accepted": 1, "angle_from_the_leaving_atom": 88}, {"atoms": "Si2–O3", "group": "OH", "length_ang": 1.618, "bond_order": 0.79, "charge": -0.93, "hydrogen_bonds_accepted": 0, "angle_from_the_leaving_atom": 87}, {"atoms": "Si2–O4", "group": "OH", "length_ang": 1.627, "bond_order": 0.76, "charge": -0.92, "hydrogen_bonds_accepted": 1, "angle_from_the_leaving_atom": 49}, {"atoms": "Si2–F6", "group": "F", "length_ang": 1.611, "bond_order": 0.62, "charge": -0.59, "hydrogen_bonds_accepted": 0, "angle_from_the_leaving_atom": 154}]}, {"point": "saddle 3", "what": "Between the two ends of its descents, H13 moves from O4 to Si5.", "unstable_mode_per_cm": "883i", "that_mode_mostly_changes": ["Si5–H13", "O4–H13"], "free_energy_at_25_C_kJ_per_mol": {"ωB97M-V": 39.2, "PBE0-D3(BJ)": 36.0, "r²SCAN-D4": 27.3, "LC-ωPBE-D3(BJ)": 60.1, "CCSD(T)": 47.8, "ωB97M-V in C-PCM": 30.5}, "energy_without_thermal_terms_by_ωB97M-V_kJ_per_mol": -24.6, "centre": "Si2", "centre's_charge": 1.97, "centre's_neighbours": [{"atoms": "Si2–Si5", "group": "SiH₃, which leaves", "length_ang": 4.012, "bond_order": 0, "charge": -0.08}, {"atoms": "Si2–O1", "group": "OH", "length_ang": 1.638, "bond_order": 0.73, "charge": -0.92, "hydrogen_bonds_accepted": 1, "angle_from_the_leaving_atom": 90}, {"atoms": "Si2–O3", "group": "OH", "length_ang": 1.625, "bond_order": 0.77, "charge": -0.94, "hydrogen_bonds_accepted": 0, "angle_from_the_leaving_atom": 90}, {"atoms": "Si2–O4", "group": "OH", "length_ang": 1.61, "bond_order": 0.82, "charge": -0.97, "hydrogen_bonds_accepted": 1, "angle_from_the_leaving_atom": 45}, {"atoms": "Si2–F6", "group": "F", "length_ang": 1.617, "bond_order": 0.61, "charge": -0.59, "hydrogen_bonds_accepted": 0, "angle_from_the_leaving_atom": 152}], "other_changing_bonds": [{"atoms": "O4–H13", "length_ang": 1.166, "bond_order": 0.46}, {"atoms": "Si5–H13", "length_ang": 1.922, "bond_order": 0.46}]}, {"point": "the products' complex", "molecules": "SiH₂O₃F⁻ + SiH₄ + NH₄⁺ + 3 H₂O", "free_energy_at_25_C_kJ_per_mol": {"ωB97M-V": -80.6, "PBE0-D3(BJ)": -66.9, "r²SCAN-D4": -80.6, "LC-ωPBE-D3(BJ)": -64.3, "CCSD(T)": -76.4, "ωB97M-V in C-PCM": -87.0}, "energy_without_thermal_terms_by_ωB97M-V_kJ_per_mol": -147.2, "centre": "Si2", "centre's_charge": 1.93, "centre's_neighbours": [{"atoms": "Si2–Si5", "group": "SiH₄, which leaves", "length_ang": 4.036, "bond_order": 0, "charge": 0.57}, {"atoms": "Si2–O1", "group": "O", "length_ang": 1.581, "bond_order": 0.95, "charge": -1.07, "hydrogen_bonds_accepted": 2}, {"atoms": "Si2–O3", "group": "OH", "length_ang": 1.644, "bond_order": 0.73, "charge": -0.95, "hydrogen_bonds_accepted": 0}, {"atoms": "Si2–O4", "group": "OH", "length_ang": 1.636, "bond_order": 0.75, "charge": -0.95, "hydrogen_bonds_accepted": 0}, {"atoms": "Si2–F6", "group": "F", "length_ang": 1.641, "bond_order": 0.57, "charge": -0.61, "hydrogen_bonds_accepted": 0}], "imaginary_modes_counted_as_real_per_cm": ["16i"]}], "barrier": {"at_25_C_kJ_per_mol": {"ωB97M-V": 63.6, "PBE0-D3(BJ)": 66.2, "r²SCAN-D4": 65.4, "LC-ωPBE-D3(BJ)": 88.1, "CCSD(T)": 73.1, "ωB97M-V in C-PCM": 54.0}, "range_over_the_methods_kJ_per_mol": 34.1, "that_range_as_percent_of_ωB97M-V's_barrier": 54, "by_ωB97M-V_it_runs": "from the separate reactants to saddle 2", "its_parts_by_ωB97M-V_kJ_per_mol": {"energy_in_a_vacuum": -83.2, "the_continuum": 70.7, "zero_point_energy": 12.4, "thermal_enthalpy": -5.4, "minus_T_times_entropy": 69.1}, "the_same_rise_by_the_structures'_B3LYP-D4_kJ_per_mol": 85.5}, "rates": [{"celsius": 25, "barrier_by_ωB97M-V_kJ_per_mol": 63.6, "log10_of_the_rate_per_second_with_1_mol_per_L_of_etchant_with_its_parts_together": {"ωB97M-V": 1.6, "PBE0-D3(BJ)": 1.2, "r²SCAN-D4": 1.3, "LC-ωPBE-D3(BJ)": -2.6, "CCSD(T)": 0.0, "ωB97M-V in C-PCM": 3.3}}, {"celsius": 80, "barrier_by_ωB97M-V_kJ_per_mol": 75.5, "log10_of_the_rate_per_second_with_1_mol_per_L_of_etchant_with_its_parts_together": {"ωB97M-V": 1.7, "PBE0-D3(BJ)": 1.3, "r²SCAN-D4": 1.4, "LC-ωPBE-D3(BJ)": -1.9, "CCSD(T)": 0.3, "ωB97M-V in C-PCM": 3.1}}], "another_path": {"mechanism": "associative: the centre takes a new group, and the bond breaks afterwards", "points": ["the reactants' complex", "saddle 1", "intermediate 1", {"point": "saddle 4", "what": "Between the two ends of its descents, Si2–Si5 breaks and H11 moves from O1 to Si5.", "unstable_mode_per_cm": "148i", "that_mode_mostly_changes": ["Si2–Si5"], "free_energy_at_25_C_kJ_per_mol": {"ωB97M-V": 68.1, "PBE0-D3(BJ)": 71.2, "r²SCAN-D4": 68.8, "LC-ωPBE-D3(BJ)": 93.0, "CCSD(T)": 77.6, "ωB97M-V in C-PCM": 57.4}, "energy_without_thermal_terms_by_ωB97M-V_kJ_per_mol": -6.6, "centre": "Si2", "centre's_charge": 1.9, "centre's_neighbours": [{"atoms": "Si2–Si5", "group": "SiH₃, which leaves", "length_ang": 3.142, "bond_order": 0.25, "charge": -0.26}, {"atoms": "Si2–O1", "group": "OH", "length_ang": 1.657, "bond_order": 0.71, "charge": -0.89, "hydrogen_bonds_accepted": 1, "angle_from_the_leaving_atom": 82}, {"atoms": "Si2–O3", "group": "OH", "length_ang": 1.637, "bond_order": 0.74, "charge": -0.91, "hydrogen_bonds_accepted": 1, "angle_from_the_leaving_atom": 77}, {"atoms": "Si2–O4", "group": "OH", "length_ang": 1.643, "bond_order": 0.75, "charge": -0.91, "hydrogen_bonds_accepted": 0, "angle_from_the_leaving_atom": 84}, {"atoms": "Si2–F6", "group": "F", "length_ang": 1.638, "bond_order": 0.57, "charge": -0.61, "hydrogen_bonds_accepted": 0, "angle_from_the_leaving_atom": 178}]}, "the products' complex"], "barrier_at_25_C_kJ_per_mol": {"ωB97M-V": 68.1, "PBE0-D3(BJ)": 71.2, "r²SCAN-D4": 68.8, "LC-ωPBE-D3(BJ)": 93.0, "CCSD(T)": 77.6, "ωB97M-V in C-PCM": 57.4}}, "net_reaction": {"about": "That bond's reaction with the neutral reagent, between separate molecules in the continuum with no explicit water, each at 1 mol/L but for water, which is pure. Against eight measured equilibria, ωB97M-V's net reactions are 28 kJ/mol (109%) too favourable for the four in which HF replaces a borate's OH, and 6 (47%) off on average for the rest. Against the NBS tables (Wagman et al., J. Phys. Chem. Ref. Data 11, Suppl. 2, 1982), ωB97M-V in SMD hydrates a lone HF 14 kJ/mol (43%) too weakly, and a water 4 kJ/mol (16%) too strongly, which by itself makes the side with HF too high.", "smiles": "F + O[Si](O)(O)[SiH3] >> O[Si](O)(O)F + [SiH4]", "free_energy_at_25_C_kJ_per_mol": {"ωB97M-V": -163.8, "PBE0-D3(BJ)": -142.8, "r²SCAN-D4": -160.7, "LC-ωPBE-D3(BJ)": -148.9, "CCSD(T)": -160.9, "ωB97M-V in C-PCM": -165.5}, "energy_without_thermal_terms_by_ωB97M-V_kJ_per_mol": -155.5}, "starts_in_the_search": 8413, "series": ["Si–SiH₃, with OH or SiH₃ on the centre, in which what changes is the number of SiH₃ groups on the centre", "Si–SiH₃, with H or OH on the centre, in which what changes is the number of OH groups on the centre", "Si–SiH₃, with OH or F on the centre, in which what changes is the number of F groups on the centre", "M(OH)₃–M′H₃, in which what changes is the elements M and M′", "Si(OH)₃ bound to a larger piece of Si or SiGe, in which what changes is the group that leaves", "Si(OH)₃ bound to a substituted Si, in which what changes is the group that leaves", "Si(OH)₃ bound to a dopant, in which what changes is the group that leaves", "Si(OH)₃–SiH₃ with each etchant"], "structures_ang": {"the separate cluster": ["O -1.732 -1.015 0.006", "Si -0.203 -0.495 -0.323", "O 0.936 -1.598 0.124", "O -0.298 -0.325 -1.960", "Si 0.374 1.481 0.791", "H -1.951 -1.254 0.920", "H 0.886 -2.505 -0.220", "H 0.492 -0.037 -2.441", "H 0.319 1.281 2.263", "H -0.574 2.564 0.421", "H 1.750 1.904 0.418"], "the reactants' complex": ["O -0.612 -1.653 -0.744", "Si -0.853 -0.164 -1.388", "O 0.405 0.280 -2.358", "O -1.026 0.961 -0.178", "Si -2.826 -0.209 -2.640", "F 1.595 -1.897 0.532", "N 0.890 -0.294 2.521", "O 1.361 1.934 0.702", "O 2.640 0.038 -0.798", "O -1.958 0.024 2.264", "H 0.241 -1.810 -0.231", "H 1.305 0.224 -1.951", "H -0.200 1.412 0.141", "H -2.763 -1.261 -3.689", "H -3.989 -0.495 -1.759", "H -3.054 1.103 -3.303", "H 1.195 -1.003 1.797", "H 1.306 -0.499 3.434", "H 1.187 0.640 2.195", "H -0.149 -0.292 2.589", "H 1.609 2.862 0.580", "H 1.983 1.405 0.146", "H 3.562 -0.093 -1.065", "H 2.364 -0.774 -0.279", "H -1.758 0.359 1.359", "H -2.454 -0.797 2.122"], "saddle 1": ["O 1.563 -0.701 -0.659", "Si 0.795 -1.743 0.386", "O 0.907 -3.307 -0.140", "O 1.684 -1.663 1.788", "Si -1.378 -1.114 0.976", "F -0.411 -1.769 -1.961", "N -0.902 2.536 -1.087", "O 1.452 1.921 0.301", "O 1.394 0.926 2.925", "O -1.505 0.380 -2.750", "H 1.593 1.041 -0.113", "H 0.455 -3.385 -1.001", "H 2.622 -1.912 1.761", "H -1.508 -0.978 2.454", "H -2.355 -2.142 0.532", "H -1.753 0.188 0.374", "H -1.134 1.713 -1.704", "H -1.692 2.721 -0.459", "H -0.739 3.366 -1.665", "H 1.085 -0.777 -1.514", "H -0.043 2.330 -0.515", "H 1.375 1.706 1.259", "H 1.520 -0.008 2.653", "H 0.537 0.937 3.379", "H -1.103 -0.493 -2.437", "H -2.461 0.226 -2.786"], "intermediate 1": ["O 0.959 -1.139 0.756", "Si -0.775 -1.342 0.521", "O -0.534 -1.133 -1.145", "O -1.133 0.029 1.454", "Si -0.900 -3.491 1.486", "F -2.525 -1.538 0.195", "N 0.819 1.085 -2.218", "O 0.217 2.415 1.115", "O 2.430 1.002 0.101", "O -0.729 3.289 -1.292", "H 1.238 -1.323 1.664", "H -1.363 -1.216 -1.640", "H -2.085 0.194 1.527", "H 0.335 -3.934 2.198", "H -1.160 -4.517 0.432", "H -2.019 -3.612 2.466", "H 1.094 1.024 -3.202", "H 1.652 1.163 -1.605", "H 0.212 1.917 -2.053", "H 0.304 0.224 -1.922", "H -0.284 1.579 1.277", "H 1.101 2.093 0.836", "H 1.945 0.166 0.357", "H 3.347 0.886 0.388", "H -1.688 3.152 -1.321", "H -0.458 3.028 -0.373"], "saddle 2": ["O -1.870 -0.211 0.941", "Si -0.829 1.021 1.318", "O 0.564 1.146 0.465", "O -0.878 1.690 2.820", "Si 0.696 -1.280 2.810", "F -1.663 2.212 0.560", "N 0.257 -0.354 -2.610", "O 1.964 -1.036 -0.363", "O -2.379 -0.846 -1.717", "O 0.657 2.414 -1.995", "H -1.622 -1.046 1.373", "H 1.116 0.349 0.272", "H -0.462 1.136 3.500", "H 1.156 -2.423 1.906", "H 0.302 -2.118 4.016", "H 2.067 -0.828 3.281", "H 0.895 -0.771 -1.907", "H 0.392 0.679 -2.590", "H -0.734 -0.568 -2.350", "H 0.467 -0.726 -3.541", "H 1.812 -1.763 0.269", "H 2.928 -0.948 -0.426", "H -3.031 -0.225 -2.076", "H -2.281 -0.594 -0.771", "H -0.116 2.983 -2.126", "H 0.593 2.109 -1.060"], "intermediate 2": ["O -0.008 1.136 -1.217", "Si -0.045 1.810 0.267", "O 1.461 1.904 0.850", "O -1.137 1.106 1.245", "Si -0.184 -1.919 1.809", "F -0.534 3.340 0.139", "N 1.821 -1.013 -1.537", "O -2.321 0.417 -2.272", "O -3.658 0.707 0.096", "O 2.905 -0.384 1.028", "H -0.876 0.874 -1.652", "H 2.016 1.088 0.945", "H -0.909 0.123 1.494", "H -0.821 -3.015 2.651", "H 1.227 -2.036 2.405", "H 0.090 -2.748 0.558", "H 2.388 -0.895 -0.671", "H 1.126 -0.235 -1.567", "H 1.327 -1.912 -1.501", "H 2.424 -0.986 -2.365", "H -4.200 1.506 0.183", "H -2.635 1.046 -2.940", "H -2.835 0.901 0.599", "H -2.926 0.534 -1.495", "H 2.468 -1.000 1.649", "H 3.837 -0.349 1.298"], "saddle 3": ["O 0.004 1.165 -1.264", "Si -0.027 1.816 0.239", "O 1.505 1.929 0.772", "O -1.065 1.075 1.221", "Si -0.321 -1.861 1.815", "F -0.500 3.357 0.106", "N 1.907 -0.896 -1.599", "O -2.325 0.325 -2.238", "O -3.559 0.598 0.184", "O 2.872 -0.418 1.042", "H -0.862 0.859 -1.665", "H 2.029 1.103 0.916", "H -0.807 -0.034 1.472", "H -1.089 -2.722 2.796", "H 1.086 -2.077 2.360", "H -0.260 -2.800 0.627", "H 2.398 -0.846 -0.681", "H 1.182 -0.143 -1.614", "H 1.457 -1.812 -1.701", "H 2.577 -0.760 -2.364", "H -4.119 1.381 0.290", "H -2.688 0.939 -2.895", "H -2.708 0.824 0.636", "H -2.897 0.431 -1.435", "H 2.410 -1.020 1.655", "H 3.801 -0.415 1.324"], "the products' complex": ["O 0.166 0.898 -0.829", "Si -0.065 1.847 0.414", "O 0.573 1.324 1.836", "O -1.614 2.264 0.735", "Si -0.984 -2.070 0.736", "F 0.670 3.290 0.150", "N 2.279 -0.644 -0.994", "O -1.712 0.171 -2.493", "O -3.566 1.080 -0.727", "O 2.942 -0.120 1.774", "H -0.965 0.432 -1.866", "H 1.427 0.835 1.814", "H 0.417 -1.856 1.167", "H -1.826 -0.922 1.140", "H -1.502 -3.304 1.382", "H -1.033 -2.244 -0.736", "H 2.701 -0.606 -0.048", "H 1.390 -0.015 -0.976", "H 2.036 -1.612 -1.223", "H 2.953 -0.299 -1.684", "H -2.983 0.669 -1.420", "H -1.684 -0.797 -2.528", "H -2.340 1.819 0.225", "H -3.954 0.332 -0.249", "H 2.935 -0.862 2.400", "H 3.739 0.388 1.997"], "saddle 4": ["O -1.545 -0.019 1.802", "Si 0.002 0.564 1.910", "O 0.918 0.434 0.559", "O 0.748 0.526 3.374", "Si 0.705 -2.499 1.853", "F -0.368 2.159 1.894", "N -2.635 0.025 -0.863", "O 1.657 2.570 -0.822", "O -0.056 -0.685 -1.737", "O 0.777 1.505 -3.187", "H -1.552 -0.983 1.943", "H 2.620 2.688 -0.835", "H 1.028 -0.370 3.624", "H 2.222 -2.630 1.848", "H 0.442 -3.036 0.453", "H 0.384 -3.766 2.635", "H -1.759 -0.302 -1.335", "H -2.433 0.087 0.155", "H -3.399 -0.639 -1.029", "H -2.904 0.948 -1.222", "H 1.419 2.256 -1.732", "H 1.216 1.281 0.107", "H 0.184 -1.612 -1.885", "H 0.355 -0.432 -0.874", "H 1.467 1.291 -3.833", "H 0.507 0.639 -2.800"]}, "run_times": ["search by a learned potential (OrbMol-v2) plus a model of solvation (26 atoms): 559 s on 32 vCPUs (AMD EPYC).", "convergence of saddles, with the descents to their ends, by B3LYP-D4 in C-PCM water, in PySCF, 4 runs (26 atoms): 514 to 630 s each on 8 vCPUs (AMD EPYC, Intel Xeon).", "relaxation of the lowest candidates by B3LYP-D4 in C-PCM water, in PySCF, 4 runs (26 atoms): 314 to 351 s each on 8 vCPUs (AMD EPYC).", "vibrations by B3LYP-D4 in C-PCM water, in PySCF, 8 runs (26 atoms): 516 to 988 s each on 16 vCPUs (AMD EPYC, Intel Xeon).", "search by a learned potential (OrbMol-v2) plus a model of solvation, 2 runs (11 to 15 atoms): 36 to 397 s each on 16 vCPUs (AMD EPYC).", "relaxation of the lowest candidates by B3LYP-D4 in C-PCM water, in PySCF, 5 runs (2 to 15 atoms): 12 to 152 s each on 4 vCPUs (AMD EPYC).", "vibrations by B3LYP-D4 in C-PCM water, in PySCF, 5 runs (2 to 15 atoms): 7 to 250 s each on 4 vCPUs (AMD EPYC).", "search by a learned potential (OrbMol-v2) plus a model of solvation, 3 runs (2 to 8 atoms): 11 to 142 s each on 4 vCPUs (AMD EPYC).", "def2-TZVPD single points in PySCF, in four functionals in SMD water, and in ωB97M-V also in C-PCM and a vacuum, 13 runs (2 to 26 atoms): 11 to 963 s each on 4 vCPUs (AMD EPYC, Intel Xeon)."]}